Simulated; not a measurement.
{"formula": "ZrFeRuSn", "space_group": "F-43m", "property": "relaxed structure and formation energy", "method": {"name": "r²SCAN", "program": "dft", "known_error": "On magnetic metals in our tests, it missed measured formation enthalpies by 0.08 eV per atom and volumes by 2% on average. Its competing phases and elements may have used any of our builds. Put on one zero, their energies agreed within 0.13 meV per atom in nine of ten, but about one magnetic run in fifty ended in another state."}, "notes": ["A learned potential took the relaxation's first steps, and DFT finished it. No distortion of lower symmetry was looked for, except any that an order of spins or orbitals brings, so the crystal may be unstable against one.", "The hull is built from a list of measured and predicted phases of these elements, in the same method. Most of those were relaxed by a learned potential and then loosely by DFT, which in a few left the potential's cell as it was.", "In our tests the cohesive energies of 22 transition metals missed by 0.4 eV per atom on average, and a compound carries its elements' errors in proportion.", "The states at the Fermi level are averaged over about 0.1 eV.", "Our list of phases has no other structure of this formula, so none was compared.", "r²SCAN puts the magnetic metals Cr, Fe and Co too low in energy beside many of their compounds, so one that has been made can seem unstable, most of all where that element is among its competing phases. In our tests, the formation energies of CoSb, Co₂P, Zr₂Co, HfCo₂, FeGe, FeSi and Cr₃Si lay about 0.1 to 0.2 eV per atom above measured ones, but those of Pt's alloys with Cr or Fe (CrPt₃, FePt, FePt₃ and Fe₃Pt) lay about as far below. r²SCAN puts grey tin, the reference for Sn, about 0.1 eV per atom too far below white tin, the metal (against the real difference in Mehl et al., arXiv:2010.07168). So a metal's formation energy can be about 0.1 eV too high for each Sn atom, as our fit to measured intermetallics also finds, with a wide scatter. That changes its energy above the hull only where elemental Sn is a competing phase.", "r²SCAN can give a metal moments that are too large, or that the real one lacks, and can choose the wrong order."], "caution": "Some of these results are doubtful; see the notes after them.", "structure": {"cell": {"a": 6.426}, "sites": [["Zr", "4a", 0, 0, 0], ["Fe", "4c", 0.25, 0.25, 0.25], ["Ru", "4d", 0.75, 0.75, 0.75], ["Sn", "4b", 0.5, 0.5, 0.5]], "relaxed_in": "r²SCAN", "before_relaxation": {"source": "a calculated one from the Open Quantum Materials Database", "space_group": "F-43m", "cell": {"a": 6.373}, "sites": [["Zr", "4a", 0, 0, 0], ["Fe", "4c", 0.25, 0.25, 0.25], ["Ru", "4d", 0.75, 0.75, 0.75], ["Sn", "4b", 0.5, 0.5, 0.5]]}}, "values": {"formation_energy_eV_per_atom": -0.324, "energy_above_hull_meV_per_atom": 153, "cohesive_energy_eV_per_atom": 5.3, "band_gap_eV": 0.0, "states_at_fermi_level_per_eV_per_atom": 0.49, "unenhanced_sommerfeld_coefficient_mJ_per_K2_per_mol_of_atoms": 1.15, "density_g_per_cm3": 9.18, "volume_Å3_per_atom": 16.58, "magnetic_order": "antiferromagnetic", "kind_of_order_is_decided_in_this_method": true, "net_moment_μB_per_formula_unit": 0.0, "formation_energy_with_spin_orbit_eV_per_atom": -0.323, "band_gap_with_spin_orbit_eV": 0.0, "states_at_fermi_level_with_spin_orbit_per_eV_per_atom": 0.49, "dimensions_of_bonding": 3, "is_polar": null, "nearest_neighbours_Å": {"Fe–Sn": 2.78, "Zr–Fe": 2.78, "Zr–Ru": 2.78}, "neighbours": {"Zr": "4 Fe at 2.78 Å, 4 Ru at 2.78 Å and 6 Sn at 3.21 Å", "Fe": "4 Zr at 2.78 Å, 4 Sn at 2.78 Å and 6 Ru at 3.21 Å", "Ru": "4 Zr at 2.78 Å, 4 Sn at 2.78 Å and 6 Fe at 3.21 Å", "Sn": "4 Fe at 2.78 Å, 4 Ru at 2.78 Å and 6 Zr at 3.21 Å"}, "lowest_mixture_of_other_formulas": [{"formula": "Ru2ZrSn", "space_group": "Fm-3m", "share_of_atoms": 0.5, "formation_energy_eV_per_atom": -0.655, "structure_is_from": "the Materials Project"}, {"formula": "Fe", "share_of_atoms": 0.25}, {"formula": "Zr5Sn4", "space_group": "P6_3/mcm", "share_of_atoms": 0.188, "formation_energy_eV_per_atom": -0.65, "structure_is_from": "the Materials Project"}, {"formula": "ZrSn2", "space_group": "Fddd", "share_of_atoms": 0.062, "formation_energy_eV_per_atom": -0.434, "structure_is_from": "the Materials Project"}], "energy_above_that_mixture_meV_per_atom": 153}, "notes_on_the_results": {"notes": ["The values with spin–orbit coupling rest on a further run, with no atom moved and the spins started along c. All the others leave it out. The coupling's change in the states at the Fermi level is only rough, above all near a band's edge, since its tetrahedra aren't corrected for the bands' curvature.", "The formation energy is relative to ω-Zr (lower in r²SCAN than its usual form), ferromagnetic bcc Fe, hcp Ru and grey Sn.", "In its magnetic order, a distortion strains the crystal by up to 1.2% and shifts atoms by up to 0.01 Å, which is averaged out in the structure that is given.", "The search for the ground state has two passes, and its times and messages cover both. That descent is used where it ends clearly lower. The competing phases had no such descent, so a magnetic one may have a lower state too, which would raise the crystal against it.", "The filling of the orbitals can lower the symmetry, and so split sites and k-points that would be equivalent. The space group, polarity and names of k-points here are those of the structure with any slight distortion averaged out. To within 0.01 Å, the relaxed atoms themselves have the space group Imm2."]}, "run_times": {"relaxation_and_ground_state": ["The learned potential PET-OMat, first guess at the structure, which DFT may not use (4 atoms): 9 s on 4 vCPUs (AMD EPYC).", "r²SCAN single point, 8 runs: from 4 s (4 atoms, 6×6×6 k-mesh, light settings) to 21 s (8 atoms, 256 k-points, spin-polarised, light settings) on 4 vCPUs (AMD EPYC), summing to 67 s.", "r²SCAN relaxation, 4 runs (4 atoms): from 6 s (7×7×7 k-mesh, 4 steps) to 20 s (8×8×8 k-mesh, spin-polarised, 7 steps) on 4 vCPUs (AMD EPYC), summing to 50 s.", "r²SCAN single point, 4 runs (spin-polarised): from 11 s (4 atoms, 432 k-points, light settings) to 55 s (8 atoms, 640 k-points) on 4 vCPUs (AMD EPYC), summing to 1.8 min.", "r²SCAN relaxation (8 atoms, 256 k-points, spin-polarised, 8 steps): 70 s on 16 vCPUs (AMD EPYC).", "r²SCAN search for the lowest filling of the orbitals, 3 runs (spin-polarised, light settings): from 17 s (4 atoms, 432 k-points) to 93 s (8 atoms, 216 k-points) on 4 vCPUs (Intel Xeon), summing to 2.2 min.", "r²SCAN relaxation, 10 runs: from 17 s (4 atoms, 8×8×8 k-mesh, spin-polarised, 5 steps) to 4.5 min (8 atoms, 640 k-points, spin-polarised, 5 steps) on 4 vCPUs (Intel Xeon), summing to 14 min.", "r²SCAN single point, 3 runs: from 5 s (4 atoms, 864 k-points) to 17 s (8 atoms, 108 k-points, light settings) on 4 vCPUs (Intel Xeon), summing to 33 s.", "r²SCAN single point with band energies (8 atoms, 640 k-points, bands at 300 k-points, spin-polarised): 2.0 min on 4 vCPUs (Intel Xeon).", "r²SCAN single point with density of states (8 atoms, 245 k-points, 1,960-point k-mesh for the density of states, spin-polarised): 1.7 min on 4 vCPUs (Intel Xeon).", "r²SCAN+SOC single point with density of states (8 atoms, 245 k-points, 1,960-point k-mesh for the density of states): 7.5 min on 4 vCPUs (Intel Xeon).", "Together these used 2.4 vCPU-hours."]}}